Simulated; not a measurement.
{"property": "core-level binding energies and their shifts (XPS)", "surface": "bare NiSi(010), in the setting Pnma, whose b is the shortest axis", "species": "H (hydrogen atom), adsorbed whole. It is bonded to 1 Si of the surface.", "structure_from": "r²SCAN+rVV10 in our DFT code relaxed it, after a search with a learned potential. It's the lowest structure found in which the adsorbate stays whole, and its reactions, which may lead lower, weren't searched for. In that functional it lies at -3.01 eV from the clean slab and the free adsorbate.", "series": ["Core levels after adsorption of single atoms on bare NiSi(010), in the setting Pnma, whose b is the shortest axis, changing the element", "Core levels after adsorption of H on bare silicides and aluminides, changing the compound"], "slab": "The slab was cut from the bulk crystal, with 5 atomic layers. The lowest 2 are held at the bulk's places. Here its cell has 40 Ni, 40 Si and H in all, on 1.13 nm², which makes 0.89 of the added species per nm². This five-layer slab takes a (1×2) distortion of up to 0.5 Å, which is calculated and not a measured one, and an adsorbate can change it. The clean face is metastable, as a rearranged form of a slab of 80 atoms lies about 0.1 eV lower in r²SCAN+rVV10.", "definition": "A binding energy is the energy that takes one electron out of that atom's core shell, with the other electrons relaxed and the nuclei held, as in the main line of an X-ray photoelectron spectrum (XPS). It counts from the Fermi level. For a shift from a gas, the clean face's work function is added. A shift is this line less the other, so that a positive one is a higher binding energy. Its initial-state part is the change in the depth of the shell's Kohn–Sham level without a hole, and its final-state part is the rest, which is negative where the hole is better screened. Satellites, multiplets and vibrations are left out.", "method": "Plane-wave PAW DFT in VASP 6.6.1, in r²SCAN, RPBE and PBEsol, all on that one structure, with a cutoff of 450 eV, real-space projectors, Gaussian smearing of 0.15 eV, a shifted 3×3 mesh, and the Coulomb kernel cut off across the vacuum. The PAW files are Ni, Si_GW and H. Each energy is the difference of two self-consistent total energies, with and without the hole (ΔSCF). The hole is spherical and has no spin, and the rest of the core is frozen. The runs have no spin. The electron goes to the Fermi level. Our own classical correction, for a charge and its mirror image with the calculated dipole, takes out the repulsion of the hole's periodic images. Charges are Bader's, from critic2, and count the hole's own. They're only a rough guide to a shift, since a hole makes its atom's basin swell, and the border between two atoms of one element moves easily. So a species' gain of Bader electrons overstates what the hole draws from the slab, most of all where its atom is bonded to the surface. A bond here is a distance within about 0.4 Å of the sum of two covalent radii.", "scale": "The calculation gives only differences, so each functional is made to match one measured line of each element, which no shift depends on: Si 2p3/2 at 107.1 eV in SiH4 gas (our estimate from the 107.3 eV that Ozaki et al., 2016 give for Si 2p, which we take for the doublet's centre); Ni 2p3/2 at 852.8 eV from the Fermi level in NiAl (as given by Hsu et al., 1988).", "known_errors": "Our lab check was on faces of metals, clean and with atoms or small molecules. r²SCAN missed 19 measured shifts of the substrate's own top atoms by 0.07 eV on average, or 20% of their mean size (RPBE by 0.06 eV and PBEsol by 0.06 eV), and by 0.1 at most, and had the right sign in 15 of the 15 of 0.2 eV or more. It missed 34 binding energies by 0.20 eV on average, or 0.05% (RPBE by 0.26 eV and PBEsol by 0.27 eV), and by 0.7 at most. In a change of those from one species or surface to another it missed by 0.29 eV, or 23% of the changes' mean size. That met our own marks. It had no case like this one, with such a species on this sort of substrate, so these values' errors may be larger. The scale of Ni is set in a metallic crystal, and carries over to other materials less well. On such scales r²SCAN's binding energies of gases were off from measurements by -0.1 to +0.1 eV for Sn, -1.2 to -0.3 eV for Ti, -1.1 to -0.3 eV for Cr, +0.3 to +0.4 eV for Fe and +0.2 to +0.9 eV for Co (at most 0.3%), and no other element was tested. A distance between such a line and another element's has that error too, and shifts between like compounds should be surer. On the molecules by which we chose the PAW files, r²SCAN's shifts differed on average from those of all-electron PySCF, whose whole core relaxes, by 0.18 eV for Si (7%; 6 molecules; 0.11 eV in the final-state part alone) and 0.08 eV for Ni (8%; 3 molecules; 0.23 eV in the final-state part alone). In tests on Al, Cu or Ru, a line moved by 0.02 eV on average and 0.07 at most with the holes twice as far apart, at the same coverage (6 holes, in PBEsol); by 0.01 eV on average and 0.02 at most with a finer k-mesh (6 holes, in PBEsol); by 0.04 eV on average and 0.14 at most with a cutoff of 600 eV and exact projectors (6 holes, in r²SCAN). At the top of a tall species the holes' distance moved one by 0.11 eV. No thicker slab of a metal was tested. No shift of a surface species from a free molecule was checked against measurements, and such a one also has the error of the face's vacuum level. The lines are for this coverage, and include the field of the species in the other cells. In three PBEsol tests outside metals, a quarter of the coverage moved a line by 0.14 to 0.37 eV, or 14 to 27% of the species' change to the vacuum level. A line also depends on its structure: bonds 0.02 Å shorter moved one molecule's Hf 4f by 0.22 eV.", "substrate": {"about": "Its own lines are of a hole in a supercell of 96 atoms of the bulk crystal, at the slab's calculated lattice. The scales' crystals have lattices of their own, so even a pure metal's line can differ a little from the one that sets its scale.", "binding_energy_eV": {"Ni 2p3/2": {"r²SCAN": 853.74, "RPBE": 853.68, "PBEsol": 853.66}, "Si 2p3/2": {"r²SCAN": 99.57, "RPBE": 99.68, "PBEsol": 99.77}}, "clean_face's_work_function_eV": {"r²SCAN": 4.72, "RPBE": 4.54, "PBEsol": 4.73}, "work_function_with_the_species_in_r²SCAN_eV": 4.76}, "lines": [{"line": "Si 2p3/2", "atom": "Si1", "which_is": "surface Si bonded to H, 4 Ni and Si", "atoms_like_it_with_itself": 1, "bond_lengths_ang": {"H": [1.5], "Ni": [2.27, 2.39, 2.44, 2.46], "Si": [2.47]}, "height_over_the_clean_face's_outermost_heavy_atom_ang": 0.2, "binding_energy_eV": {"r²SCAN": 99.15, "RPBE": 99.25, "PBEsol": 99.35}, "shifts": [{"from": "the substrate's own line", "eV": {"r²SCAN": -0.41, "RPBE": -0.43, "PBEsol": -0.41}, "initial-state_part_in_r²SCAN_eV": -0.51, "final-state_part_in_r²SCAN_eV": 0.1}], "in_r²SCAN": {"bader_charge_without_and_with_the_hole_e": [0.86, -0.07], "correction_for_the_hole's_images_already_included_eV": 0.0}}], "agreement_of_the_functionals": {"shifts_whose_sign_they_agree_on": 1, "shifts_whose_sign_they_disagree_on": 0, "their_mean_span": "0.01 eV, or 3% of the shifts' mean size"}, "clean_face's_top_atoms'_binding_energies_in_r²SCAN_eV": ["Si bonded to 4 Ni and Si, 0.0 Å deep: 98.99", "Si bonded to 5 Ni, 0.0 Å deep: 99.49", "Si bonded to 6 Ni and Si, 1.7 Å deep: 99.35"], "structure": {"about": "In Å, with z along the outward normal. The atoms with lines are numbered, and the rest of the species and the slab's nearest atoms follow.", "cell_ang": [[10.179, 0.0, 0.0], [0.0, 11.095, 0.0], [0.0, 0.0, 19.0]], "atoms": ["Si1 0.00 0.00 0.00", "H 0.39 0.57 1.33", "Ni -1.69 -1.50 -0.18", "Ni -1.57 1.01 -1.50", "Ni 0.85 -2.27 -0.26", "Ni 0.95 1.61 -1.60", "Si 1.82 -0.60 -1.57", "Si -0.71 -2.49 -1.86", "Si 0.02 0.47 -3.37"]}, "run_times": ["the ground state of a slab in VASP, in PBEsol and then RPBE and then r²SCAN (81 atoms): 1,582 s on 16 vCPUs (AMD EPYC).", "a core hole of a slab in VASP, in PBEsol and then RPBE and then r²SCAN (81 atoms): 1,813 s on 16 vCPUs (AMD EPYC)."]}